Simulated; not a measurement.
{"formula": "Ag2HgSiTe4", "space_group": "I-42m", "property": "piezoelectric response", "method": {"name": "r²SCAN+rVV10, from the Berry phases and stresses of strained cells, the Born charges and the vibrations at Γ, at 0 K, with the response to a field in r²SCAN", "program": "dft", "known_error": "In our tests of r²SCAN on three crystals like wurtzite, d₃₃ was 2 to 20% from the measured one, and a soft crystal's coefficients, or those whose electrons' and atoms' parts largely cancel, can be much further off."}, "notes": ["The coefficients are the independent ones of one domain, in Voigt's notation, with x along a and y in the plane of a and b. e is for a held strain, and d for a free crystal.", "The values leave out spin–orbit coupling.", "The remaining notes are on the crystal's structure and ground state.", "r²SCAN+rVV10 puts Cu's and Ag's filled d levels too high, so such a compound's gap is typically 0.6 to 1.1 eV too narrow, and can close.", "With spin–orbit coupling a gap in r²SCAN+rVV10 is usually too narrow, so it needn't be nearer the real one than the gap without."], "caution": "Some of these results are doubtful; see the notes after them.", "structure": {"cell": {"a": 6.278, "c": 12.58}, "sites": [["Ag", "4d", 0, 0.5, 0.25], ["Hg", "2a", 0, 0, 0], ["Si", "2b", 0, 0, 0.5], ["Te", "8i", 0.2271, 0.2271, 0.378]], "relaxed_in": "r²SCAN+rVV10", "starting_structure": "a calculated one, made by putting other elements into a structure from the Materials Project or the Crystallography Open Database and relaxing it with the learned potential PET-OMat"}, "values": {"largest_longitudinal_e_C_per_m2": null, "largest_longitudinal_d_pC_per_N": null, "largest_shear_d_pC_per_N": null, "size_of_hydrostatic_d_pC_per_N": null, "largest_longitudinal_g_mV_m_per_N": null, "largest_thickness_coupling_k2_percent": null, "largest_shear_thickness_coupling_k2_percent": null, "largest_clamped_film_e31f_C_per_m2": null, "largest_harvesting_figure_GPa": null, "e_C_per_m2": null, "d_pC_per_N": null}, "ground_state": {"method": "r²SCAN+rVV10", "program": "dft", "energy_above_hull_meV_per_atom": 15, "magnetic_order": "none"}, "notes_on_the_results": {"notes": ["The numbers that follow are only as calculated, and are too unsure to count as results. In r²SCAN+rVV10 the least direct gap is only 0.23 eV, which is too small for us to rely on the response to a field. A small error in the forces would change the coefficients e by more than a quarter, mostly through the vibration at 17 cm⁻¹. That vibration's kinetic energy is 40% Hg, 32% Te and 28% Ag.", "Piezoelectric stress coefficients, with x along a and y in the plane of a and b: e₁₄ = −0.09 and e₃₆ = 0.02 C/m². Strain coefficients, for a free crystal, as calculated but too unsure to count: d₁₄ = −4.7 and d₃₆ = 1.0 pC/N.", "Elastic constants, with the atoms free and no field: C₁₁ = 59.5, C₁₂ = 41.7, C₁₃ = 42.9, C₃₃ = 59.1, C₄₄ = 18.8 and C₆₆ = 19.9 GPa.", "The longitudinal e is largest in size along (x, y, z) = (0.58, 0.58, 0.58), at −0.06 C/m². Of that, +0.74 comes from the electrons with the atoms held, and −0.80 from the atoms' shifts.", "A plate's most nearly longitudinal thickness vibration has a coupling k² of under 0.1%, however the plate is cut. A shear thickness vibration's k² is up to 0.2%, with the normal along the lattice's [110]. Its motion is along (x, y, z) = (0.00, 0.00, 1.00), with an e of 0.09 C/m² in size and a stiffness at zero field of 18.8 GPa. The static permittivity along that normal is 19.5.", "In a film that its substrate holds in the plane, the transverse coefficient e₃₁,f, which is the charge on its faces for a stretch in the plane, is up to 0.10 C/m² in size, with the film's normal along (x, y, z) = (0.52, 0.52, 0.68). With that normal, e₃₁,f is +0.10 C/m² for a stretch along (x, y, z) = (−0.48, −0.48, 0.73), against +0.02 for one across that. Of the +0.10, −0.69 comes from the electrons with the atoms held, and +0.79 from the atoms' shifts, to which the vibration at 97 cm⁻¹ (38% Te, 34% Hg and 27% Ag, by kinetic energy) gives +0.46. The harvesting figure e₃₁,f²/ε is up to 0.1 GPa, with the normal along (x, y, z) = (0.51, 0.51, 0.70), where the film's relative permittivity is 16.6.", "In size, the largest longitudinal d is 1.6 pC/N, along (x, y, z) = (0.58, 0.58, 0.58). The largest voltage coefficient g of a plate with electrodes on its faces, which is d over the free crystal's permittivity, both along its normal, is 10.5 mV m/N, along (x, y, z) = (0.55, 0.55, 0.62). The largest shear coefficient of any cut is 4.7 pC/N in size, with the field along a, and the shear in the plane normal to the field. The crystal isn't polar, so an equal pressure on all sides gives no polarisation.", "No total e here reaches 0.1 C/m², and two programs' values can differ by 0.02 C/m², so e and the figures that follow from it are rough."]}, "run_times": {"this_property": ["r²SCAN+rVV10 finite-difference Γ-point phonons with their ground state, 2 runs (8 atoms): 52 s (147 k-points) and 3.1 min (600 k-points) on 16 vCPUs (AMD EPYC).", "r²SCAN DFPT permittivity and Born charges with their ground state (8 atoms, 147 k-points, 10×10×10 k-mesh for the density and further k-points of its own for the field's response): 61 s on 16 vCPUs (AMD EPYC).", "r²SCAN+rVV10 single point with Berry-phase polarisation, 5 runs (8 atoms, 8×8×8 k-mesh): 39 to 90 s each on 16 vCPUs (AMD EPYC), summing to 4.9 min.", "Together these used 2.6 vCPU-hours."]}}